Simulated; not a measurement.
{"formula": "C5H4Br2S4", "space_group": "P2_1/c", "property": "refractive index and optical absorption", "method": {"name": "r²SCAN+rVV10 by independent particles, moved to HSE06's gap, without excitons, local fields, phonons or spin–orbit coupling", "program": "dft", "known_error": "In our tests on three crystals of molecules or rare-gas atoms the refractive index was 6 to 9% too high, partly because their relaxed cells are denser than the measured ones."}, "notes": ["Local fields, which are strong in a molecule or a molecular ion, would lower the index most along its bonds, and can halve the birefringence.", "The onsets rest on HSE06's gap, which is too narrow in such crystals, and leave out excitons, which lower a real edge and so take back much of that error, or reverse it. In our two tests, that gap lay 0.3 and 0.4 eV above the measured edge of absorption.", "Coordinates of k are in the reciprocal axes of the conventional cell.", "The remaining notes are on the crystal's structure and ground state.", "In a crystal of molecules, the gap in r²SCAN+rVV10 was typically 35 to 45% narrower than by G₀W₀ in our tests."], "values": {"refractive_index_at_long_wavelengths": 2.06, "electronic_permittivity": 4.23, "refractive_index_at_589_nm": 2.18, "refractive_index_at_589_nm_by_polarisation": {"at 34° from a": 1.91, "along b": 2.17, "at 41° from c": 2.43}, "birefringence_at_long_wavelengths": 0.388, "birefringence_at_589_nm": 0.527, "abbe_number": 8.9, "onset_of_direct_absorption_at_1_per_μm_eV": 3.09, "onset_above_band_gap_eV": 0.04, "onset_of_direct_absorption_at_10_per_μm_eV": 3.1, "direct_absorption_at_589_nm_per_μm": 0, "efficiency_of_an_ideal_solar_cell_0.5_μm_thick_by_direct_absorption_percent": 3.5}, "structure": {"cell": {"a": 4.686, "b": 19.839, "c": 10.661, "beta": 96.66}, "sites": [["C", "4e", 0.0238, 0.0599, 0.1462], ["C", "4e", 0.0324, 0.1125, 0.3863], ["C", "4e", 0.0672, 0.1792, 0.4121], ["C", "4e", 0.1219, 0.1249, 0.0931], ["C", "4e", 0.4381, 0.1204, 0.578], ["H", "4e", 0.0572, 0.6558, 0.4478], ["H", "4e", 0.1151, 0.5314, 0.4239], ["H", "4e", 0.2012, 0.0276, 0.185], ["H", "4e", 0.2653, 0.1535, 0.161], ["S", "4e", 0.2095, 0.5763, 0.2312], ["S", "4e", 0.2526, 0.0596, 0.4862], ["S", "4e", 0.3004, 0.6048, 0.8078], ["S", "4e", 0.3195, 0.2012, 0.5367], ["Br", "4e", 0.1214, 0.7509, 0.1786], ["Br", "4e", 0.3491, 0.1057, 0.9522]], "relaxed_in": "r²SCAN+rVV10", "starting_structure": "a measured one from the Crystallography Open Database"}, "ground_state": {"method": "r²SCAN+rVV10", "program": "dft", "energy_above_hull_meV_per_atom": 208, "magnetic_order": "none"}, "notes_on_the_results": {"notes": ["Every transition is moved up by 0.65 eV, which makes the least direct gap 3.09 eV, as in HSE06. The band gap in HSE06 is 3.06 eV, and without phonons nothing is absorbed between the two.", "The transition across r²SCAN+rVV10's least direct gap, at a point near k = (0.47, 0, −0.28), is weak: its Kane energy 2|p|²/m is 0.93 eV, as a mean over polarisations. That is summed over the 2 transitions within about 0.03 eV of the lowest. The first transition at that point whose mean Kane energy is 1 eV or more lies 0.09 eV higher. But absorption is strong just above that gap, so the transition across the least direct gap doesn't describe the edge.", "Some polarisation reaches 1 per μm at 3.09 eV, and at 3.18 eV all of them do, a spread of 0.09 eV. The first polarisation lies at 40° from a and the last along b, 90° apart.", "Up to 10 eV, the mean ε₂, smoothed by 0.1 eV, has 5 peaks, of which the lowest in energy and the most prominent are 3.4 at 3.3 eV, 2.8 at 4.2 eV, 4.1 at 5.5 eV and 4.9 at 8.9 eV.", "Sunlight (AM1.5G) offers 1.6 mA/cm² above the band gap of 3.06 eV, of which a film 500 nm thick on a mirror, with no reflection at its front, absorbs 1.4. With only the radiative loss of a perfect absorber with that gap, a film's efficiency would be 3.5%.", "The remaining notes are on the crystal's structure and ground state.", "Its volume ends 6% smaller than in the measured structure from which it began. The calculation leaves out thermal and zero-point expansion."]}, "run_times": {"this_property": ["HSE06 single point with band energies (60 atoms, 6 k-points, bands at 8 k-points): 39 s on 32 vCPUs (Intel Xeon).", "r²SCAN+rVV10 single point with independent-particle optics (60 atoms, 20 k-points, 10-point k-mesh for the optics, 323 bands, k·p interpolation between the k-points): 69 s on 16 vCPUs (Intel Xeon).", "r²SCAN+rVV10 single point with independent-particle optics (60 atoms, 20 k-points, 1 k-point for the optics, 89 empty bands): 51 s on 16 vCPUs (Intel Xeon).", "Together these used 53 vCPU-minutes."]}}